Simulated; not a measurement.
{"formula": "C11H14Cl3NO3", "space_group": "P2_1", "property": "Bader charges", "method": {"name": "r²SCAN+rVV10, with Bader's analysis of the density", "program": "our DFT code", "known_error": "In our tests on over 100 crystals, our DFT code's and VASP's mean charges of an element differed by 0.01 e in the median, and by about 0.3 e at most, in perchlorates, where our DFT code's match a calculation with all the electrons."}, "notes": ["Sites are numbered by element in the order of the structure's list, and are given only where an element's atoms differ by 0.05 e or more.", "A Bader charge is not an oxidation state: in a salt it's usually smaller, and in an alloy it also counts how the atoms share the space.", "Our own script averages the atoms' charges, and gives any maximum of the density on a bond between two like atoms of a non-metal or metalloid to those atoms.", "The remaining notes are on the crystal's structure and ground state.", "In a crystal of molecules, the gap in r²SCAN+rVV10 was typically 35 to 45% narrower than by G₀W₀ in our tests."], "structure": {"cell": {"a": 8.826, "b": 6.64, "c": 12.205, "beta": 101.98}, "sites": [["C", "2a", 0.0253, 0, 0.3497], ["C", "2a", 0.0515, 0.8131, 0.3048], ["C", "2a", 0.0554, 0.2372, 0.8], ["C", "2a", 0.1246, 0.0729, 0.4453], ["C", "2a", 0.1326, 0.0369, 0.7863], ["C", "2a", 0.1802, 0.7004, 0.3566], ["C", "2a", 0.2539, 0.961, 0.4951], ["C", "2a", 0.2489, 0.2101, 0.1417], ["C", "2a", 0.282, 0.7755, 0.4501], ["C", "2a", 0.3697, 0.1344, 0.2446], ["C", "2a", 0.4963, 0, 0.2117], ["H", "2a", 0.0431, 0.1825, 0.9679], ["H", "2a", 0.0741, 0.5885, 0.6902], ["H", "2a", 0.0458, 0.9192, 0.761], ["H", "2a", 0.0937, 0.8468, 0.1006], ["H", "2a", 0.1012, 0.2178, 0.4796], ["H", "2a", 0.1108, 0.597, 0.1232], ["H", "2a", 0.1437, 0.3514, 0.8292], ["H", "2a", 0.2035, 0.5548, 0.323], ["H", "2a", 0.202, 0.0483, 0.7225], ["H", "2a", 0.2085, -0.0077, 0.865], ["H", "2a", 0.3343, 1.0173, 0.5681], ["H", "2a", 0.3108, 0.0394, 0.2959], ["H", "2a", 0.384, 0.6906, 0.4881], ["H", "2a", 0.4123, 0.4131, 0.2563], ["O", "2a", 0.1604, 0.0844, 0.0837], ["O", "2a", 0.2474, 0.396, 0.1263], ["O", "2a", 0.4389, 0.2986, 0.3067], ["N", "2a", 0.033, 0.7152, 0.1081], ["Cl", "2a", 0.3637, 0.4399, 0.6642], ["Cl", "2a", 0.4204, 0.7683, 0.1517], ["Cl", "2a", 0.4109, 0.63, 0.884]], "relaxed_in": "r²SCAN+rVV10", "starting_structure": "a measured one from the Crystallography Open Database"}, "values": {"mean_charges_e": {"C": 0.25, "H": 0.19, "O": -1.24, "N": -1.18, "Cl": -0.19}, "charges_of_unlike_sites_e": {"C1": -0.05, "C2": -0.04, "C3": 0.33, "C4": -0.05, "C5": -0.02, "C6": -0.06, "C7": -0.04, "C8": 1.77, "C9": -0.03, "C10": 0.59, "C11": 0.37, "H1": 0.52, "H2": 0.05, "H3": 0.01, "H4": 0.52, "H5": 0.06, "H6": 0.5, "H7": 0.05, "H8": 0.05, "H9": 0.05, "H10": 0.04, "H11": 0.06, "H12": 0.09, "H13": 0.08, "H14": 0.6, "O1": -1.29, "O2": -1.28, "O3": -1.16}, "mean_basin_volumes_Å3": {"C": 9.5, "H": 5.6, "O": 17.5, "N": 13.2, "Cl": 29.2}}, "ground_state": {"method": "r²SCAN+rVV10", "program": "our DFT code", "energy_above_hull_meV_per_atom": 234, "magnetic_order": "none"}, "notes_on_the_results": {"notes": ["The basins leave out 4% of the cell, where the density is under 0.001 electrons per bohr³.", "The remaining notes are on the crystal's structure and ground state.", "Its volume ends 6% smaller than in the measured structure from which it began. The calculation leaves out thermal and zero-point expansion."]}, "run_times": {"this_property": ["Our DFT code, r²SCAN+rVV10 single point with Bader charges (64 atoms, 60 k-points): 39 s on 16 vCPUs (AMD EPYC)."]}}